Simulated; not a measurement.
{"title": "A matched pair for the selective deposition of W: WOCl₄, with BuSH as the inhibitor, on TiN(100) and on Si₃N₄", "precursor": "WOCl₄ [tetrachlorooxotungsten]", "inhibitor": "BuSH [butanethiol]", "co-reactant": "H₂ [hydrogen]", "series": ["Selective deposition: each precursor, after BuSH [butanethiol], on two surfaces. The first is bare TiN(100), and the second is amorphous Si₃N₄ with 4.3 NH₂ and 4.3 NH per nm²"], "method": "Plane-wave PAW DFT, on periodic slabs. Learned potentials quenched any glass and proposed the poses and paths, and r²SCAN+rVV10 refined the lowest, so it gives the structures, bond lengths and charges. The other functionals' energies are single points on those structures, with hybrids only where the slab has a gap. A lower pose or path may exist, and only a few sorts of first reaction were searched. On a layer those were up to three sorts at what is left of the surface, and one attack on the inhibitor.", "known_errors": "Such calculations failed our test of whether they predict a measured selectivity. A kinetic rule, which we fixed beforehand, turned their energies into a call of growth on one surface, on the other, or with no selectivity. It was right for 22 of 50 published cases (44%), where always saying “no selectivity” is right for 25. Of the 25 selective cases it got 6 and had 3 backwards, and it called 9 of the other 25 selective. Where all the functionals agreed it was right for 19 of 38. On 24 further cases it got 11, as does that same guess. This tests the slabs, the energies and that rule together, and says nothing of any one energy's accuracy. The simpler comparisons of rates that are given here weren't tested themselves, and neither they nor the methods' agreement should be read as a forecast of whether or where a film grows. Each surface is one small, ideal patch, which is taken to stay as it is. A rate is that of the most reactive site that was found, however scarce, so a face with few such sites can seem as reactive as one with many. Steps, grain boundaries, dirt, later reactions, the precursor's decomposition in the gas and the growth of nuclei are left out, so a ratio of first steps' rates isn't a film's selectivity. This method's transition states missed our check against measurements: r²SCAN+rVV10 put 18 of 19, mostly of small molecules on silicon and metals, lower against the gas than experiments do, and was off by 0.38 eV on average (76% of their mean size, or 3.7 decades in a rate at 250 °C), and rev-vdW-DF2 by 0.30 eV (59%). A second check judged r²SCAN+rVV10's mean errors by pass marks that we fixed beforehand. Its measurements are mostly of small molecules, and its desorptions mostly of weakly bound ones, near 200 K. The 55 free-energy barriers to desorption from metals were 22% off, mostly too high, which passes, but is no better than guessing one value for all (rev-vdW-DF2 was 30% off, mostly too low, and misses). Without Au and Ag r²SCAN+rVV10's error is 32%, which would miss. The 31 on bare oxides and graphite were 18% off, which passes (rev-vdW-DF2 was 29% off, and misses). The 20 prefactors of desorption were 1.5 decades off, mostly too high, which only just passes, but is no better than guessing one value for all. The 16 free-energy barriers to a first reaction on metals were 26% off, mostly too low, which misses (rev-vdW-DF2 was 26% off, mostly too low, and misses). The 14 free-energy barriers to a layer's decomposition on metals were 51% off, mostly too high, which misses, and is no better than guessing one value for all (rev-vdW-DF2 was 50% off, and misses). The worst was four times too high, in a perfect layer that left its fragments no free site, and 3 more layers gave no value. The 10 chances that a precursor reacts at a collision were 4.2 decades off, too high in 8, which misses, and is no better than guessing one value for all (rev-vdW-DF2 was 4.0 decades off, too high in 8, and misses). About half of those references are our estimates from the dose that saturates a face, whereas the calculation is for its best site. The 12 chances that H₂ or CH₄ reacts at a collision with a metal were 1.6 decades off, too high in 12, which passes (rev-vdW-DF2 was 1.0 decades off, too high in 10, and passes). The 43 full layers' densities were 27% off, which misses. On metals the outcome was right for 42 of 43 molecules that react on heating, and 18 of 27 that leave whole, which misses. Another 5 of its slowest cases hadn't ended. No rate was checked for a precursor of Mo, Ru or Hf, on a native oxide, or for any precursor on a layer. The Si₃N₄ slab isn't in its lowest form. The values here count from the slab as it was prepared, unless they say otherwise.", "definitions": "Energies are electronic ones, in eV, with no zero-point term. A binding energy, a top and a reaction energy count from the surface and the molecule apart, and are negative where they lie lower. A reaction's top is its highest saddle, or what stands in for one, and its products may lie higher still. Its barrier is that top above the whole molecule's bound state, as it's given. No barrier was searched between that state and the gas or a path's start, so the desorption barrier is taken as the binding's size. A reaction's values are those of the site where its path was followed, and its product may lie lower at another. A table of the fastest reaction's rates takes each method's own fastest at each temperature. Where an earlier saddle is given, though, it does lie between the gas and the bound state, and the top is the highest after it. But on a layer each reaction's way in from the gas was followed too, and gives the top where it's the harder step. A layer's loss counts from the intact layer, with any co-reactant apart. It's that of one of the better-held molecules, so a weaker one may go sooner, and the last ones later. A method that has no value for it is given r²SCAN+rVV10's in the fates. Those and the uptakes are a freshly dosed layer's, before any co-reactant. A star marks what is bound to the surface, and ·H a molecule or ligand that has taken up a hydrogen.", "rates": {"about": "Rates are by transition-state theory, from each named method's energies on r²SCAN+rVV10's structures, with a value for each temperature. The spread is the range of the methods' logarithms. rev-vdW-DF2 and optB88-vdW are close kin, so their agreement shows little. Gases are ideal, with their translation, rigid rotation, symmetry number and spin. Calculated vibrations are r²SCAN+rVV10's harmonic ones, of the whole molecule and of the surface's light atoms that it engages. A small imaginary one counts as real, and any under 50 cm⁻¹ is raised to that. Vibrations from the clean face are r²SCAN+rVV10's harmonic ones for the same sort of state without the inhibitor, so they leave out any entropy that crowding takes. Estimated vibrations come from a rule of ours, which turns a gas's rigid motions into soft vibrations and is fitted to calculated ones, so their prefactors are only typical ones. On 919 calculated states, most of them outside that fit, it misses the free energy's thermal part by 12% on average (about 13-fold in a rate at 280 °C), and by far more with bulky ligands, so it's shifted to match a like calculated state where there is one. Every site is taken to cover 0.2 nm², to match the calculated one, to ignore its neighbours and to trap each molecule that strikes it while it's empty. Desorption follows from that by detailed balance. Where an earlier saddle lies between the gas and the bound molecule, desorption has to cross that too. “At once” marks a constant over kT/h, about 10¹³ s⁻¹, where this theory fails and no spread is given. A reaction's rate is how fast an unreacted site is converted for good, if that were its only reaction. A product can fall back until its by-product leaves, or until a further step uses it up, which is assumed to take a second. Only the time that a site spends unreacted is counted, so a rate can exceed that step's. A layer's group that leaves as a molecule counts as lost only once it's in the gas. An H atom that splits off an arriving molecule on a metal is assumed not to return. The rate includes the wait for a molecule, so it can't exceed the collisions, and methods that all reach that limit may still differ on the barrier. Tunnelling, other conformers and a weakly bound molecule's free gliding are left out, so the spread isn't the whole error. These are single steps on an ideal face, and not rates of growth.", "celsius": [250, 400, 550], "pressures_Pa": {"precursor": 10, "inhibitor": 100, "co-reactant": 100}}, "surfaces": {"TiN(100)": {"is": "bare TiN(100)", "work_function_eV": {"r²SCAN+rVV10": 2.79}}, "Si₃N₄": {"is": "amorphous Si₃N₄ with 4.3 NH₂ and 4.3 NH per nm²", "note": "This is one patch of 1.2 nm² of one glass, whose sites differ from each other and from other patches'. Its top has tetrahedra that share an edge, which may be unusually reactive.", "slab's_band_edges_from_the_vacuum_eV": {"r²SCAN+rVV10": {"highest_filled": -4.53, "lowest_empty": -0.76}, "HSE06-D3(BJ)": {"highest_filled": -5.15, "lowest_empty": -0.75}}}}, "precursor_on_the_clean_surfaces": {"TiN(100)": {"cell": "1.16 nm², 104 atoms before the gas, 3×3 k-points and 540 eV", "whole_molecule": {"held_by": "1 bond between its O and the face's Ti, 1 bond between its W and the face's N and 3 bonds between its Cl and the face's Ti", "shortest_distances_Å": {"its O to the face's Ti": 2.01, "its W to the face's N": 2.14, "its Cl to the face's Ti": 2.42}, "its_most_stretched_bond": "W–Cl, by 12%", "bader_charge_of_the_bound_molecule_e": -1.3, "binding_energy_eV": {"r²SCAN+rVV10": -5.09, "rev-vdW-DF2": -4.44, "optB88-vdW": -4.62, "spread": "0.65 eV (13%)"}, "vibrations": "calculated", "desorption": {"log10_prefactor_per_second_at_400_C": 18.3, "log10_rate_constant_per_second": {"r²SCAN+rVV10": [-29.5, -18.8, -12.1], "rev-vdW-DF2": [-23.2, -13.9, -8.1], "optB88-vdW": [-24.9, -15.3, -9.2], "spread": [6.3, 4.9, 4.0]}}}, "fastest_reaction_by_r²SCAN+rVV10_at_400_C": {"equation": "WOCl₄ → WOCl₃* + Cl*", "doubts": ["Some of these results are doubtful; see the notes after them."], "sort": "scission of its W–Cl bond", "lengths_at_its_top_Å": {"W–Cl, parting": 3.51}, "bader_charge_of_the_gas's_atoms_at_its_end_e": -1.72, "reaction_energy_eV": {"r²SCAN+rVV10": -5.16, "rev-vdW-DF2": -4.43, "optB88-vdW": -4.66, "spread": "0.73 eV (14%)"}, "vibrations": "calculated", "log10_prefactor_per_second_at_400_C": 12.8, "notes_on_the_results": {"doubts": ["By r²SCAN+rVV10 at 400 °C its product mostly falls back, so its rate rests on the assumed further step, and would be higher if that is quicker."]}}}, "Si₃N₄": {"cell": "1.16 nm², 105 atoms before the gas, 1×1 k-points and 540 eV", "doubts": ["Some of these results are doubtful; see the notes after them."], "whole_molecule": {"held_by": "1 bond between its W and the face's N and 6 hydrogen bonds between its Cl and the face's H", "shortest_distances_Å": {"its W to the face's N": 1.96, "its Cl to the face's H": 2.08}, "its_most_stretched_bond": "W–Cl, by 17%", "bader_charge_of_the_bound_molecule_e": -0.49, "binding_energy_eV": {"r²SCAN+rVV10": -1.95, "rev-vdW-DF2": -1.79, "optB88-vdW": -1.97, "HSE06-D3(BJ)": -2.28, "ωB97M-V": -2.03, "spread": "0.49 eV (25%)"}, "vibrations": "calculated", "desorption": {"log10_prefactor_per_second_at_400_C": 13.7, "log10_rate_constant_per_second": {"r²SCAN+rVV10": [-1.2, 2.1, 4.2], "rev-vdW-DF2": [0.0, 3.0, 5.0], "optB88-vdW": [0.0, 3.2], "HSE06-D3(BJ)": [-4.2, -0.2, 2.3]}}}, "fastest_reaction_by_r²SCAN+rVV10_at_400_C": {"equation": "N–H* + WOCl₄ → N–WOCl₃* + HCl", "doubts": ["Some of these results are doubtful; see the notes after them."], "sort": "exchange of its Cl with the face's N–H", "lengths_at_its_top_Å": {"N–H, parting": 3.65, "W–Cl, parting": 5.04, "W–N, forming": 1.88}, "reaction_energy_with_the_by_product_in_the_gas_eV": {"r²SCAN+rVV10": -0.37, "rev-vdW-DF2": -0.31, "optB88-vdW": -0.47, "HSE06-D3(BJ)": -0.71, "spread": "0.40 eV (108%)"}, "the_same_with_the_product_settled_to_a_lower_form_which_the_rates_do_not_use_eV": {"r²SCAN+rVV10": -0.52, "rev-vdW-DF2": -0.47, "optB88-vdW": -0.61, "HSE06-D3(BJ)": -0.88, "spread": "0.41 eV (79%)"}, "desorption_barrier_of_the_by_product_eV": {"r²SCAN+rVV10": 0.31, "rev-vdW-DF2": 0.28, "optB88-vdW": 0.32, "HSE06-D3(BJ)": 0.32, "spread": "0.04 eV (13%)"}, "vibrations": "calculated", "log10_prefactor_per_second_at_400_C": 15.8, "notes_on_the_results": {"doubts": ["Its saddle is very loose, or another motion's."]}}, "other_reactions": [{"equation": "N–H* + WOCl₄ → N–WCl₄(OH)*", "doubts": ["Some of these results are doubtful; see the notes after them."], "r²SCAN+rVV10": {"earlier_saddle_on_the_way_to_the_bound_molecule_eV": -0.44, "reaction_energy_eV": -1.55}, "notes_on_the_results": {"doubts": ["At 400 °C its product mostly falls back.", "Its path starts from a form in which a proton has moved. The one way there that DFT traced has a saddle above the rest of its path, at about -0.41 eV in r²SCAN+rVV10. The bound molecule lies behind that too, so it counts in the rate from the gas, but not in the barrier from there. Another way might be lower.", "Its reaction energy is that of a lower form of the product, to which no way was calculated."]}}], "notes_on_the_results": {"doubts": ["One of the face's protons moved to, or well towards, another atom under the bound molecule. The binding includes that, and no barrier to it was searched for."]}}}, "inhibitor_on_the_clean_surfaces": {"TiN(100)": {"cell": "1.16 nm², 104 atoms before the gas, 3×3 k-points and 510 eV", "whole_molecule": {"held_by": "1 bond between its S and the face's Ti", "shortest_distances_Å": {"its S to the face's Ti": 2.68}, "bader_charge_of_the_bound_molecule_e": -0.04, "binding_energy_eV": {"r²SCAN+rVV10": -1.06, "rev-vdW-DF2": -0.93, "optB88-vdW": -1.07, "spread": "0.14 eV (13%)"}, "vibrations": "calculated", "desorption": {"log10_prefactor_per_second_at_400_C": 17.3, "log10_rate_constant_per_second": {"r²SCAN+rVV10": [8.3, 10.3, 11.6], "rev-vdW-DF2": [9.6, 11.3, 12.4], "optB88-vdW": [8.2, 10.3, 11.5], "spread": [1.4, 1.0, 0.9]}}}, "fastest_reaction_by_r²SCAN+rVV10_at_400_C": {"equation": "BuSH → SBu* + H*, by S–H scission, with the H going to the face's N", "doubts": ["Some of these results are doubtful; see the notes after them."], "sort": "scission of its S–H bond at the face's N", "lengths_at_its_top_Å": {"S–H, parting": 1.55, "H–N, forming": 1.45}, "bader_charge_of_the_gas's_atoms_at_its_end_e": -0.27, "vibrations": "calculated and estimated", "log10_prefactor_per_second_at_400_C": 13.5, "notes_on_the_results": {"doubts": ["By r²SCAN+rVV10 at 400 °C its H could return within a second, so its rate holds only if that H is carried off."]}}, "other_reactions": [{"equation": "BuSH → SBu* + H*, by S–H scission, on the face's metal atoms"}, {"equation": "BuSH → SH* + C₄H₉*", "notes_on_the_results": {"doubts": ["At 400 °C its product mostly falls back."]}}]}, "Si₃N₄": {"cell": "1.16 nm², 105 atoms before the gas, 1×1 k-points and 510 eV", "whole_molecule": {"held_by": "1 hydrogen bond between its H and the face's N and 1 hydrogen bond between its S and the face's H", "shortest_distances_Å": {"its H to the face's N": 2.03, "its S to the face's H": 2.5}, "bader_charge_of_the_bound_molecule_e": -0.04, "binding_energy_eV": {"r²SCAN+rVV10": -0.77, "rev-vdW-DF2": -0.71, "optB88-vdW": -0.87, "HSE06-D3(BJ)": -0.88, "ωB97M-V": -0.77, "spread": "0.17 eV (22%)"}, "vibrations": "calculated", "desorption": {"log10_prefactor_per_second_at_400_C": 17.1, "log10_rate_constant_per_second": {"r²SCAN+rVV10": [10.9, 12.3, 13.2], "rev-vdW-DF2": [11.5, 12.8, "at once"], "optB88-vdW": [9.9, 11.6, 12.6], "HSE06-D3(BJ)": [9.8, 11.5, 12.5], "ωB97M-V": [10.9, 12.3, 13.2], "spread": [1.7, 1.3, null]}}}, "fastest_reaction_by_r²SCAN+rVV10_at_400_C": {"equation": "NH₂* + BuSH → SBu* + NH₃", "sort": "condensation of its S–H with the face's N–H group", "lengths_at_its_top_Å": {"S–H, parting": 2.42, "H–N, forming": 1.02, "Si–S, forming": 2.84}, "reaction_energy_with_the_by_product_in_the_gas_eV": {"r²SCAN+rVV10": -0.19, "rev-vdW-DF2": -0.22, "optB88-vdW": -0.29, "HSE06-D3(BJ)": -0.34, "ωB97M-V": -0.2, "spread": "0.15 eV (79%)"}, "the_same_with_the_product_settled_to_a_lower_form_which_the_rates_do_not_use_eV": {"r²SCAN+rVV10": -0.32, "rev-vdW-DF2": -0.33, "optB88-vdW": -0.42, "HSE06-D3(BJ)": -0.46, "ωB97M-V": -0.36, "spread": "0.14 eV (44%)"}, "desorption_barrier_of_the_by_product_eV": {"r²SCAN+rVV10": 0.54, "rev-vdW-DF2": 0.51, "optB88-vdW": 0.57, "HSE06-D3(BJ)": 0.56, "ωB97M-V": 0.55, "spread": "0.06 eV (11%)"}, "vibrations": "calculated", "log10_prefactor_per_second_at_400_C": 11.5}, "other_reactions": [{"equation": "BuSH → SBu* + H*, by S–H scission, opening one of the face's Si–N bonds", "notes_on_the_results": {"doubts": ["At 400 °C its product mostly falls back."]}}]}}, "inhibitor_layers": {"TiN(100)": {"form": "a layer of C₄H₉S from BuSH, held by S–Ti bonds (BuSH → C₄H₉S* + ½ H₂)", "doubts": ["Some of these results are doubtful; see the notes after them."], "molecules_in_the_cell": 10, "molecules_per_nm2": 5.6, "height_Å": 7.6, "bonds_to_the_face": {"S–Ti": {"for_each_molecule": 1.8, "mean_Å": 2.59}}, "share_of_the_face_hidden_from_above": 1.0, "widest_opening_from_above_Å": 0.1, "widest_opening_with_one_missing_Å": 0.3, "energy_of_adding_the_first_eV": {"r²SCAN+rVV10": -1.57, "rev-vdW-DF2": -1.33, "optB88-vdW": -1.49, "spread": "0.24 eV (15%)"}, "loss_by_heat": {"equation": "C₄H₉S* → C₄H₉* + S*", "doubts": ["Like thiolates on this face pass their alkyl to a neighbour's S, over far lower tops. No such path was calculated here, so the layer may go sooner than this.", "Some of these results are doubtful; see the notes after them."], "reaction_energy_eV": {"r²SCAN+rVV10": 2.25, "rev-vdW-DF2": 2.47, "optB88-vdW": 2.38, "spread": "0.22 eV (10%)"}, "vibrations": "calculated and estimated", "notes_on_the_results": {"doubts": ["By r²SCAN+rVV10 at 400 °C its product mostly falls back, so its rate of crossing is an upper limit on its decomposing by this path.", "A stretch of its way has no located saddle, and a higher one may lie there.", "In C₄H₉S* → C₄H₉* + S* nothing was followed to the gas. Its products lie where the path ended, which may be far above their lowest places. So the molecule may decompose nearly as fast as it crosses that top.", "The layer is crowded, in that its weakest molecule gains up to 0.6 eV less than a lone one in r²SCAN+rVV10. Any one molecule's loss can relieve that, so a fast loss may only thin the layer."]}}, "loss_by_H₂": {"equation": "C₄H₉S* + H₂ → BuSH + H* (one of its paths)", "doubts": ["Some of these results are doubtful; see the notes after them."], "vibrations": "calculated", "notes_on_the_results": {"doubts": ["A stretch of its way has no located saddle, and a higher one may lie there.", "This is of H₂'s binding. No bound state of the whole molecule was found.", "The layer is crowded, in that its weakest molecule gains up to 0.6 eV less than a lone one in r²SCAN+rVV10. Any one molecule's loss can relieve that, so a fast loss may only thin the layer."]}}, "notes_on_the_results": {"doubts": ["The program warned of the cell with 8 molecules (density in vacuum).", "The program warned of the cell with 10 molecules (density in vacuum).", "The program warned of the cell with 11 molecules (density in vacuum)."]}}, "Si₃N₄": {"height_Å": 4.0, "bonds_to_the_face": {"S–Si": {"for_each_molecule": 1.0, "mean_Å": 2.16}}, "share_of_the_face_hidden_from_above": 0.75, "widest_opening_with_one_missing_Å": 5.9, "face's_protons_left_in_the_cell": {"N–H": 9}, "energy_of_adding_the_first_eV": {"r²SCAN+rVV10": -0.42, "rev-vdW-DF2": -0.42, "optB88-vdW": -0.54, "HSE06-D3(BJ)": -0.61, "ωB97M-V": -0.45, "spread": "0.19 eV (45%)"}, "notes_on_the_results": {"doubts": ["By r²SCAN+rVV10 this form wouldn't be taken up in 100 s at 100 Pa and then stay for a second, between 100 and 300 °C, so the layer may not form."]}}}, "precursor_on_a_full_layer": {"TiN(100)": {"cell": "1.78 nm², with 300 atoms in the slab and its layer, 2×2 k-points and a cutoff of 540 eV", "doubts": ["Some of these results are doubtful; see the notes after them."], "not_searched": ["The products of scission of its W–Cl bond didn't keep their bonds as DFT relaxed them."], "whole_molecule": {"held_by": "the charge that it has traded with the surface, with no bond or hydrogen bond, going by distances", "shortest_distances_Å": {"its O to an inhibitor's H": 2.43}, "height_of_its_W_above_the_undisturbed_layer's_highest_heavy_atom_Å": 2.8, "bader_charge_of_the_bound_molecule_e": -0.43, "binding_energy_eV": {"r²SCAN+rVV10": -0.78, "rev-vdW-DF2": -0.65, "optB88-vdW": -0.84, "spread": "0.19 eV (24%)"}, "vibrations": "estimated", "desorption": {"log10_prefactor_per_second_at_400_C": 16.7, "log10_rate_constant_per_second": {"r²SCAN+rVV10": [10.6, 12.0, 12.8], "rev-vdW-DF2": [11.8, 13.0, "at once"], "optB88-vdW": [10.0, 11.5, 12.4], "spread": [1.8, 1.5, null]}}}, "notes_on_the_results": {"doubts": ["The bound precursor is partly or wholly an ion, with no bond to the face or the layer. Such ions repel, so this binding holds only for about one to a cell, and doesn't show that they would fill the sites. No hybrid checked that transfer of charge, which semilocal functionals tend to overstate.", "The search met a form of the layer that lies 0.61 eV below the one that it was given, and its energies count from that."]}}, "Si₃N₄": "It wasn't calculated, since this layer isn't shown to stay at any of these temperatures, by any of the methods."}, "precursor_on_a_layer_with_one_molecule_missing": {"TiN(100)": {"cell": "1.78 nm², with 286 atoms in the slab and its layer, 2×2 k-points and a cutoff of 540 eV", "doubts": ["Some of these results are doubtful; see the notes after them."], "whole_molecule": {"held_by": "the charge that it has traded with the surface, with no bond or hydrogen bond, going by distances", "shortest_distances_Å": {"its Cl to an inhibitor's H": 2.72}, "height_of_its_W_above_the_undisturbed_layer's_highest_heavy_atom_Å": 1.6, "bader_charge_of_the_bound_molecule_e": -0.49, "binding_energy_eV": {"r²SCAN+rVV10": -0.96, "rev-vdW-DF2": -0.81, "optB88-vdW": -1.05, "spread": "0.24 eV (25%)"}, "vibrations": "estimated", "desorption": {"log10_prefactor_per_second_at_400_C": 16.7, "log10_rate_constant_per_second": {"r²SCAN+rVV10": [8.8, 10.6, 11.7], "rev-vdW-DF2": [10.3, 11.8, 12.6], "optB88-vdW": [8.0, 10.0, 11.2], "spread": [2.3, 1.8, 1.4]}}}, "other_reactions": [{"equation": "WOCl₄ → WOCl₃* + Cl*", "doubts": ["Some of these results are doubtful; see the notes after them."], "r²SCAN+rVV10": {"reaction_energy_eV": -0.73}, "notes_on_the_results": {"doubts": ["At 400 °C its product mostly falls back.", "Its product has a Cl with no bond to the face or the layer. Whether that would stay wasn't calculated.", "The search met a form of the layer that lies 0.19 eV below the one that it was given, and its energies count from that.", "The search moved inhibitors by up to 2.2 Å across the face, and the energies include that. No barrier to those moves was calculated, so the layer may block more than this shows.", "Other bonds changed too, or an inhibitor was pushed up, and the energies include that."]}}], "notes_on_the_results": {"doubts": ["The whole precursor also has a lower state between the inhibitors. In r²SCAN+rVV10 it lies at -1.56 eV from the gas, and a held structure on that way in at -0.51. The rates don't wait in it, and so may be too high where it's cool.", "The bound precursor is partly or wholly an ion, with no bond to the face or the layer. Such ions repel, so this binding holds only for about one to a cell, and doesn't show that they would fill the sites. No hybrid checked that transfer of charge, which semilocal functionals tend to overstate.", "The search met a form of the layer that lies 0.19 eV below the one that it was given, and its energies count from that."]}}, "Si₃N₄": "It wasn't calculated, since this layer isn't shown to stay at any of these temperatures, by any of the methods."}, "comparison": {"about": "These are calculated steps on ideal slabs, and no forecast of whether or where a film grows, even where the methods agree. A rule that we built on such steps called 22 of 50 published cases of selective deposition rightly (44%), where always saying “no selectivity” gets 25. What follows comes from the same states as the rates above. The precursor's uptake is how often an empty site gains it for at least a second. Where the bound molecule stays that long, every collision is assumed to count, less any that a calculated saddle before that state turns back. Otherwise it's the collisions times the chance of its likeliest reaction that leaves its central atom there. It has a range where a product can fall back or carry that atom off, or where the whole molecule, if it ignored its neighbours, would fill most sites but leaves within a second, as the further step that uses that state up takes a second or no time. Where r²SCAN+rVV10 has a by-product leave within that second, its calculated exit is the further step, and gives no range. By our own criterion the inhibitor stays where a lone molecule takes the layer's form within 100 s at 100 Pa, and then can't return to the gas within a second. A form that loses an H to a metal, or an acidic one to a bare metallic nitride's N or a metal's adsorbed O (whose hop to the metal is assumed), stays instead unless it's over 0.2 eV uphill in free energy, with that H adsorbed or gone as H₂ at 0.1 Pa, and always where we lack the H's energy. The layer is then taken to be complete, unless heat removes one of its molecules, or takes one over the top of a scission on a metal (other than a β hydrogen's), within a second, which may only thin it, and the precursor then has no rate. Nor has it where a form that wouldn't last crosses such a top, or loses one of two fragments other than H, sooner than it returns to the gas. Otherwise, where no form stays the surface is taken to be clean, though a few molecules may still break there, and where only another form does, whose layer wasn't calculated, the precursor has no rate. A layer is full by our own cut-off on what a further molecule gains, and a missing molecule's site is as it was before the inhibitor came. Further bonds, cross-links and reactions of a molecule's leftover ligands are left out, and only a few sorts of loss were searched. A form that has given off a by-product is assumed not to return, though on a hydroxylated oxide it might, by taking a neighbouring OH's proton.", "the_inhibitor's_fate": {"TiN(100)": {"note": "These leave out a possible way of decomposing, which wasn't searched.", "r²SCAN+rVV10": ["stays", "stays", "stays unless it decomposes"], "rev-vdW-DF2": ["stays", "stays", "stays unless it decomposes"], "optB88-vdW": ["stays", "stays", "stays unless it decomposes"]}, "Si₃N₄": {"r²SCAN+rVV10": ["reacts too slowly to stay", "reacts too slowly to stay", "reacts too slowly to stay"], "rev-vdW-DF2": ["reacts too slowly to stay", "reacts too slowly to stay", "reacts too slowly to stay"], "optB88-vdW": ["reacts too slowly to stay", "reacts too slowly to stay", "reacts too slowly to stay"], "HSE06-D3(BJ)": ["reacts too slowly to stay", "reacts too slowly to stay", "reacts too slowly to stay"], "ωB97M-V": ["reacts too slowly to stay", "reacts too slowly to stay", "reacts too slowly to stay"]}}, "log10_of_the_precursor's_uptake_on_TiN(100)_over_that_on_Si₃N₄": {"without the inhibitor": {"r²SCAN+rVV10": [0.0, 0.0, 0.1], "rev-vdW-DF2": [0.0, 0.1, 0.3], "optB88-vdW": [0.0, 0.0, 0.0], "spread": [0.0, 0.1, 0.3]}}, "at_400_C": {"the inhibitor": "By r²SCAN+rVV10, on TiN(100) the inhibitor stays, and on Si₃N₄ it reacts too slowly to stay. On TiN(100) the layer's form lasts only if the H that it loses is carried off. On TiN(100) the layer may decompose far sooner than calculated, by a scission that wasn't searched. On Si₃N₄ the inhibitor would react in about 10^3.8 s, so a longer dose or a slightly lower barrier would leave some of it.", "without the inhibitor": "By r²SCAN+rVV10, on TiN(100) the precursor binds by 5.1 eV and stays, and is assumed to be taken up at every collision, which is an upper limit, as any barrier on its way in is left out. On Si₃N₄ the precursor is taken up by reacting (N–H* + WOCl₄ → N–WOCl₃* + HCl), at about 10^4 s⁻¹. Its calculated uptake is within tenfold on the two by all 3 methods. It's over 1 s⁻¹ on both by all 3 methods."}}, "run_times": {"about": "Measured hours of all the calculations that this pair draws on, most of which other records share. A card is a GPU.", "programs": ["dft", "dft", "PET-MAD-S 1.6.0", "simple-dftd3 1.7"], "r²SCAN+rVV10": {"core_hours": 2417.54}, "rev-vdW-DF2": {"core_hours": 226.7}, "optB88-vdW": {"core_hours": 253.26}, "HSE06-D3(BJ)": {"core_hours": 21.58, "card_hours": 0.07}, "ωB97M-V": {"core_hours": 20.06, "card_hours": 0.13}, "searches, and other runs": {"core_hours": 1060.14, "card_hours": 0.28}}}